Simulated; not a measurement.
{"formula": "HfFeRhIn", "space_group": "F-43m", "property": "a calculation that gave no result", "of": {"calculation": "small strains"}, "method": {"name": "small strains, for the crystal as relaxed in r²SCAN", "program": "The DFT code for the ground state"}, "notes": ["The remaining notes are on the crystal's structure and ground state.", "r²SCAN puts the magnetic metals Cr, Fe and Co too low in energy beside many of their compounds, so one that has been made can seem unstable, most of all where that element is among its competing phases.", "A non-collinear magnetic order, of which none was calculated, may be lower.", "r²SCAN can give a metal moments that are too large, or that the real one lacks, and can choose the wrong order."], "caution": "The crystal's structure or ground state is in some doubt; see the notes after the results.", "structure": {"cell": {"a": 6.399}, "sites": [["Hf", "4a", 0, 0, 0], ["Fe", "4c", 0.25, 0.25, 0.25], ["Rh", "4d", 0.75, 0.75, 0.75], ["In", "4b", 0.5, 0.5, 0.5]], "relaxed_in": "r²SCAN", "starting_structure": "a calculated one from the Open Quantum Materials Database"}, "ground_state": {"method": "r²SCAN", "program": "dft", "energy_above_hull_meV_per_atom": 122, "magnetic_order": "antiferromagnetic"}, "notes_on_the_results": {"notes": ["A strained cell's electrons did not reach self-consistency.", "The remaining notes are on the crystal's structure and ground state.", "In its magnetic order, a distortion strains the crystal by up to 1.2%, which is averaged out in the structure that is given."]}, "run_times": {"this_calculation": ["r²SCAN relaxation in a fixed cell for the elastic constants, 2 runs (8 atoms, 2,475 k-points, spin-polarised): 1.9 min (1 step) and 20 min (5 steps) on 16 vCPUs (Intel Xeon).", "r²SCAN relaxation in a fixed cell for the elastic constants, 3 runs (8 atoms, 2,475 k-points, spin-polarised): from 1.8 min (5 steps) to 3.2 min (4 steps) on 16 vCPUs (Intel Xeon), summing to 7.0 min.", "r²SCAN relaxation in a fixed cell for the elastic constants, with its SCF unconverged, 4 runs (8 atoms, 2,475 k-points, spin-polarised): 19 to 54 min each on 16 vCPUs (Intel Xeon), summing to 2.3 h.", "Together these used 44 vCPU-hours."]}}